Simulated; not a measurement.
{"material": "amorphous Ge₃₈As₃₁Se₃₁", "nominal_atomic_percent": {"As": 31.0, "Ge": 38.0, "Se": 31.0}, "how_its_cells_were_made": "A learned potential (a NEP) cooled 6 melts of about 100 atoms (starting temperature 1200 K) at 0.7 K/ps, under 0.3 GPa, and another, PET-MAD, annealed them. VASP, in r²SCAN+rVV10 without spin, then relaxed each glass's atoms and volume at 0 K. The melts were cooled under a load, which was chosen to bring six trial glasses near their measured densities. So fast a quench leaves more disorder than a real glass has, and the composition may really crystallise or unmix.", "cells": 6, "density": {"method": "The volume that VASP's r²SCAN+rVV10 gave after the learned potential's quench.", "known_error": "It was about 4% under the measured density in 32 chalcogenide glasses and films.", "g_per_cm3": 4.78}, "thermal_conductivity": {"method": "Calculated by the harmonic theory of Allen and Feldman, in r²SCAN+rVV10 without spin, by our plane-wave PAW DFT code. That relaxed each cell's atoms again at its volume, to 0.003 eV/Å, and found its force constants by perturbation theory, at 300 eV and Γ. They were interpolated to 4×4×4 wavevectors, with the long-ranged forces of the Born charges. Those forces are left out in cells 2, 3 and 6, and the levels there are smeared by 0.05 eV. A mode's diffusivity sums its couplings to the others by the heat flux, and we gave that sum's delta function a Gaussian's standard deviation of 0.44 to 0.48 meV, which is four spacings of the lower half of the modes. The modes have Bose–Einstein statistics, and the structure is frozen at every temperature. Anharmonicity, the long free paths of sound waves, any electrons' heat and a film's interfaces are left out.", "known_error": "It usually reads low, and it failed its check on changes. For about 35 chalcogenide glasses and films at room temperature, it gave a median of about 0.75 of the measured value, and 0.6 to 1.15 for eight in ten. Most bulk selenides read about 0.7, as did Ge₂Sb₂Te₅, the best-measured film, while one laboratory's films and two Te-rich glasses mostly read high. It followed the changes among bulk Ge–Ga–Se glasses, but among like tellurides it did worse than assuming none. Other temperatures are unchecked, and many such glasses soften or crystallise below 600 K.", "numerical_tests": "In tests on about ten chalcogenide cells, another k-point moved the value at 300 K by up to 4%, and the recommended 500 eV by about 1% at most. Leaving out the Born charges' forces lowered it by 2 to 6%. VASP's force constants, with our own sum, gave 7% more in one cell. Twice the atoms moved GeSe₂'s by −1 ± 3%.", "at_300_k_w_per_m_k": 0.206, "its_standard_error_over_the_cells": 0.006, "by_cell_at_300_k_w_per_m_k": {"1": 0.218, "2": 0.193, "3": 0.226, "4": 0.198, "5": 0.212, "6": 0.188}, "thermal_diffusivity_at_300_k_mm2_per_s": 0.137, "by_temperature_w_per_m_k": {"100 K": 0.181, "150 K": 0.195, "200 K": 0.201, "250 K": 0.204, "300 K": 0.206, "400 K": 0.208, "500 K": 0.208, "600 K": 0.209}, "notes_on_the_results": {"cautions": ["Cell 2: Its response to a field was very uneven, or off by over 10% by the program's estimate, so it was run again without the field."]}}, "minimum_thermal_conductivity": {"method": "Cahill and Pohl's formula, for comparison, with the speeds of sound from Voigt's averages of VASP's r²SCAN+rVV10 elastic constants. For those a learned potential proposed how the ions follow a strain.", "known_error": "It reads high. For about 35 chalcogenides, the value at 300 K was a median 1.3 times the measured one, and 1.1 to 2.1 for eight in ten. Such cells' Young's moduli average about 14% under the measured ones, so the speeds are probably a little low.", "longitudinal_and_transverse_speeds_km_per_s": [3.04, 1.71], "at_300_k_w_per_m_k": 0.4, "at_high_temperature_w_per_m_k": 0.41}, "thermodynamics": {"method": "Our harmonic sums over the same r²SCAN+rVV10 modes of our DFT code, at constant volume.", "known_error": "They weren't checked against measurements. They leave out anharmonicity, expansion, the glass transition and the configurational entropy.", "heat_capacity_j_per_g_k": {"100 K": 0.221, "150 K": 0.27, "200 K": 0.293, "250 K": 0.306, "300 K": 0.313, "400 K": 0.321, "500 K": 0.324, "600 K": 0.326}, "vibrational_entropy_at_300_k_j_per_k_and_mole_of_atoms": 38.1, "zero_point_energy_mev_per_atom": 28.5}, "vibrations": {"method": "Our sums over the same harmonic r²SCAN+rVV10 modes and Allen–Feldman diffusivities of our DFT code, with the cells pooled. A participation ratio is 1 where all atoms share a mode's energy equally.", "known_error": "They weren't checked against measurements. In four cells of various glasses, VASP's wavenumbers agreed within about 5 cm⁻¹ (root mean square). So small a cell describes the lowest band poorly, and overstates a localised mode's participation ratio.", "columns": ["per cent of the modes", "their mean diffusivity in mm²/s", "per cent of the conductivity at 300 K", "their mean participation ratio at Γ", "per cent of the infrared intensity at Γ, by the Born charges of cells 1, 4 and 5"], "by_wavenumber_per_cm": {"0 to 20": [0.8, 0.976, 5.9, 0.32, 0.0], "20 to 40": [5.5, 0.393, 16.5, 0.4, 1.0], "40 to 60": [8.7, 0.289, 19.3, 0.45, 1.8], "60 to 80": [10.7, 0.233, 19.0, 0.48, 3.5], "80 to 100": [10.7, 0.185, 15.0, 0.51, 4.8], "100 to 120": [8.7, 0.141, 9.2, 0.48, 4.8], "120 to 140": [5.0, 0.085, 3.2, 0.35, 3.7], "140 to 160": [3.3, 0.047, 1.1, 0.21, 4.1], "160 to 180": [4.9, 0.049, 1.8, 0.21, 6.0], "180 to 200": [5.1, 0.038, 1.4, 0.19, 7.7], "200 to 220": [6.4, 0.031, 1.4, 0.18, 10.3], "220 to 240": [8.3, 0.031, 1.8, 0.2, 16.7], "240 to 260": [9.6, 0.037, 2.4, 0.23, 16.5], "260 to 280": [8.2, 0.03, 1.7, 0.19, 12.5], "280 to 300": [3.6, 0.015, 0.4, 0.09, 5.5], "300 to 320": [0.4, 0.011, 0.0, 0.05, 0.5], "320 to 340": [0.1, 0.0, 0.0, 0.03, 0.6]}}, "dielectric_response": {"method": "Perturbation theory in r²SCAN+rVV10 by our DFT code, on one shifted k-point, with the ions' part from the harmonic modes at Γ. One soft mode can dominate that part in a cell, so these are medians over cells 1, 4 and 5.", "known_error": "These weren't checked against measurements, and defect levels in a quenched cell's gap can inflate them. In 99 chalcogenide cells the electronic constant was a median 6% above that of a method in VASP, and the static one 9%. In cells 1, 4 and 5, the program warned that the k-points may be too few for this response.", "electronic_dielectric_constant": 13.2, "static_dielectric_constant": 17.8, "mean_born_charges_e": {"As": -0.32, "Ge": 1.82, "Se": -1.95}}, "run_times": ["r²SCAN+rVV10 relaxation, perturbation theory with a field and Allen–Feldman sums in our DFT code, 4 runs (97 to 103 atoms): 755 to 1,073 s each on 16 vCPUs (AMD EPYC).", "r²SCAN+rVV10 relaxation, perturbation theory and Allen–Feldman sums in our DFT code, 3 runs (97 to 103 atoms): 738 to 914 s each on 16 vCPUs (AMD EPYC)."]}